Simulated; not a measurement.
{"formula": "Li4CuOsO6", "space_group": "C2", "property": "effective masses", "method": {"name": "r²SCAN without spin–orbit coupling or phonons, as the bare bands' conductivity masses, averaged over each edge's carriers at 300 K", "program": "The DFT code and BoltzTraP2 26.3.1", "known_error": "We have no test on magnets or on bands as narrow as its holes', whose masses depend strongly on the functional, and whose real carriers often hop as small polarons."}, "notes": ["A carrier's mass is the harmonic mean over directions.", "The distance to the next band is the least at one k-point, among the states within 0.1 eV of the edge.", "A density-of-states mass is that of one band with both spins which would hold as many carriers.", "Spin–orbit coupling on its heavy atoms can change the masses markedly.", "The moments are held in their order, which a real crystal may have lost at 300 K. Another order, even of nearly the same energy, can halve or double a heavy mass.", "Coordinates of k are in the reciprocal axes of the conventional cell.", "The remaining notes are on the crystal's structure and ground state.", "r²SCAN binds monovalent Cu in oxides too weakly against divalent Cu and the metal, by about 0.1 eV for each Cu atom in our test against measurement. So it makes Cu₂O unstable against CuO and Cu, though the real one is stable.", "The magnetic orders were compared without spin–orbit coupling, which is strong on Os, and can change which is lowest.", "r²SCAN can choose the wrong magnetic order, or give one to a crystal that really has none."], "caution": "Some of these results are doubtful; see the notes after them.", "structure": {"cell": {"a": 5.082, "b": 8.801, "c": 5.029, "beta": 109.8}, "sites": [["Li", "2a", 0, 0, 0], ["Li", "2a", 0, 0.3219, 0], ["Li", "2a", 0, 0.6725, 0], ["Li", "2b", 0, 0.1639, 0.5], ["Cu", "2b", 0, 0.8311, 0.5], ["Os", "2b", 0, 0.4974, 0.5], ["O", "4c", 0.2396, 0.4923, 0.2711], ["O", "4c", 0.2284, 0.6584, 0.7337], ["O", "4c", 0.2439, 0.3417, 0.7317]], "relaxed_in": "r²SCAN", "starting_structure": "a calculated one from the Open Quantum Materials Database"}, "values": {"electron_mass_mₑ": 2.5, "electron_masses_by_direction_mₑ": {"at 4° from [101]": 1.3, "along b": 3.7, "at 3° from [10−1]": 6.5}, "electron_density_of_states_mass_mₑ": 1.7, "effective_density_of_conduction_states_at_300_K_per_cm3": 5.7e+19, "conduction_bottom_at": "zone-boundary point k = (0, 1, 0.5)", "distance_to_the_next_conduction_band_of_its_spin_eV": 0.17, "distance_to_the_conduction_bottom_of_the_other_spin_eV": 0.6, "hole_mass_mₑ": 5.4, "hole_masses_by_direction_mₑ": {"at 19° from the normal to the ab plane": 4.6, "along b": 5.1, "at 19° from a": 7.2}, "hole_density_of_states_mass_mₑ": 4.8, "effective_density_of_valence_states_at_300_K_per_cm3": 2.6e+20, "valence_top_at": "zone-boundary point k = (0, 1, 0)", "distance_to_the_next_valence_band_of_its_spin_eV": 0.08, "distance_to_the_valence_top_of_the_other_spin_eV": 0.7}, "ground_state": {"method": "r²SCAN", "program": "dft", "energy_above_hull_meV_per_atom": 16, "magnetic_order": "ferrimagnetic"}, "notes_on_the_results": {"notes": ["The gap of these bands, 0.47 eV, is well under HSE06's, 1.28, but HSE06 can overstate the gaps of such compounds, so either may be the nearer.", "The real crystal may be a metal, without these band edges.", "The remaining notes are on the crystal's structure and ground state.", "Without a U, the gap in r²SCAN of a compound with moments on an open d shell can be several times too narrow."]}, "run_times": {"this_property": ["r²SCAN single point with band energies, 5 runs (12 atoms, 360 k-points, spin-polarised): from 18 s (bands at 320 k-points) to 73 s (bands at 150 k-points) on 16 vCPUs, summing to 3.2 min.", "BoltzTraP2, band interpolation and Boltzmann transport (12 atoms, 5 bands, 472 irreducible k-points): 10 s on 4 vCPUs (AMD EPYC).", "Together these used 51 vCPU-minutes."]}}